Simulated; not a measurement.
{"formula": "ZrPtCuZn", "space_group": "F-43m", "property": "plasma frequency and Fermi velocity", "method": {"name": "r²SCAN", "program": "The DFT code and BoltzTraP2 26.3.1", "known_error": "In our tests on 28 metals, its plasma frequencies missed the measured ones by 13% in the median and were mostly too high, most of all in the magnets Fe and FeSn, at 1.7 and 2.6 times the measured."}, "notes": ["BoltzTraP2 interpolated the bands from 120 irreducible k-points. The sums over the Fermi surface are at 300 K, without spin–orbit coupling. The plasma frequency is Drude's, unscreened. All electrons are taken to have one mean free path λ, which isn't calculated. Correlations that make electrons heavier are left out."], "values": {"plasma_frequency_eV": 4.73, "rms_fermi_velocity_1e5_m_per_s": 4.76, "resistivity_times_mean_free_path_1e-16_ohm_m2": 10.8}, "structure": {"cell": {"a": 6.315}, "sites": [["Zr", "4a", 0, 0, 0], ["Pt", "4c", 0.25, 0.25, 0.25], ["Cu", "4d", 0.75, 0.75, 0.75], ["Zn", "4b", 0.5, 0.5, 0.5]], "relaxed_in": "r²SCAN", "starting_structure": "a calculated one from the Open Quantum Materials Database"}, "ground_state": {"method": "r²SCAN", "program": "dft", "energy_above_hull_meV_per_atom": 96, "magnetic_order": "none"}, "notes_on_the_results": {"notes": ["On their own k-mesh, these sums have 0.59 states per eV and atom at the Fermi level."]}, "run_times": {"this_property": ["r²SCAN single point with band energies, 3 runs (4 atoms, 9×9×9 k-mesh): from 7 s (bands at 56 k-points) to 19 s (bands at 320 k-points) on 4 vCPUs (AMD EPYC), summing to 35 s.", "BoltzTraP2, band interpolation and Boltzmann transport, 2 runs (4 atoms, 4 bands): 8 s (56 irreducible k-points) and 8 s (120 irreducible k-points) on 4 vCPUs (Intel Xeon).", "Together these used 3.4 vCPU-minutes."]}}